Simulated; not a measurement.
{"formula": "PtSe2", "space_group": "Pnma", "property": "Bader charges", "method": {"name": "r²SCAN, with Bader's analysis of the density", "program": "our DFT code", "known_error": "In our tests on over 100 crystals, our DFT code's and VASP's mean charges of an element differed by 0.01 e in the median, and by about 0.3 e at most, in perchlorates, where our DFT code's match a calculation with all the electrons."}, "notes": ["Sites are numbered by element in the order of the structure's list, and are given only where an element's atoms differ by 0.05 e or more.", "A Bader charge is not an oxidation state: in a salt it's usually smaller, and in an alloy it also counts how the atoms share the space.", "Our own script averages the atoms' charges, and gives any maximum of the density on a bond between two like atoms of a non-metal or metalloid to those atoms.", "The values leave out spin–orbit coupling."], "caution": "The crystal's structure or ground state is in some doubt; see the notes after the results.", "values": {"mean_charges_e": {"Pt": 0.16, "Se": -0.08}, "charges_of_unlike_sites_e": {"Se1": -0.13, "Se2": -0.03}, "mean_basin_volumes_Å3": {"Pt": 18.1, "Se": 23.4}}, "structure": {"cell": {"a": 11.393, "b": 3.733, "c": 6.101}, "sites": [["Pt", "4c", 0.1368, 0.25, 0.0775], ["Se", "4c", 0.2313, 0.25, 0.4553], ["Se", "4c", 0.4892, 0.25, 0.7285]], "relaxed_in": "r²SCAN", "starting_structure": "a calculated one from the Alexandria database"}, "ground_state": {"method": "r²SCAN", "program": "our DFT code", "energy_above_hull_meV_per_atom": 88, "magnetic_order": "none"}, "notes_on_the_results": {"notes": ["The remaining notes are on the crystal's structure and ground state.", "The crystal lies 88 meV per atom above another structure of this formula, a measured one (COD 1539198) in space group P-3m1.", "In r²SCAN, a gap as narrow as this crystal's is often half the real one, or less.", "Spin–orbit coupling takes the ground state's density of states at the Fermi level from 0.00 to 0.04 per eV per atom."]}, "run_times": {"this_property": ["Our DFT code, r²SCAN single point with Bader charges (12 atoms, 360 k-points): 16 s on 16 vCPUs (AMD EPYC)."]}}